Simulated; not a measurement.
{"formula": "Rb2CrF5", "space_group": "Pnma", "property": "refractive index and optical absorption", "method": {"name": "r²SCAN+U by independent particles, moved to HSE06's gap, without excitons, local fields, phonons or spin–orbit coupling", "program": "dft", "known_error": "We have no test on magnets, and in our tests on 54 other crystals with direct gaps over 1.2 eV, it missed the refractive index measured below the gap by 3% on average."}, "notes": ["In a magnet one shift for all transitions is crude, and those within an ion's own shell, which colour many such crystals, are missing.", "The onsets share the error of HSE06's gap. In our tests on 44 magnetic insulators of 3d metals, HSE06 missed the measured gap, mostly an edge of absorption, by 0.7 eV on average, and was usually too wide.", "Coordinates of k are in the reciprocal axes of the conventional cell.", "The remaining notes are on the crystal's structure and ground state.", "In our tests on five chlorides and bromides, the gap in r²SCAN with a U was up to 1.5 eV too narrow. We have tested no fluoride, whose gap may be several eV too narrow.", "r²SCAN+U can choose the wrong magnetic order, or give one to a crystal that really has none."], "caution": "Some of these results are doubtful; see the notes after them.", "structure": {"cell": {"a": 7.483, "b": 5.75, "c": 11.996}, "sites": [["Rb", "4c", 0.0103, 0.25, 0.2243], ["Rb", "4c", 0.352, 0.25, 0.9162], ["Cr", "4c", 0.3424, 0.25, 0.5618], ["F", "4a", 0, 0, 0], ["F", "4c", 0.2126, 0.25, 0.4235], ["F", "4c", 0.4863, 0.25, 0.6905], ["F", "8d", 0.1955, 0.0137, 0.6181]], "relaxed_in": "r²SCAN+U (U = 1 eV on Cr)", "starting_structure": "a measured one from the Crystallography Open Database"}, "values": {"refractive_index_at_long_wavelengths": 1.49, "electronic_permittivity": 2.23, "refractive_index_at_589_nm": 1.5, "birefringence_at_long_wavelengths": 0.003, "birefringence_at_589_nm": 0.003, "abbe_number": 81, "onset_of_direct_absorption_at_1_per_μm_eV": 6.27, "onset_above_band_gap_eV": 0.52, "onset_of_direct_absorption_at_10_per_μm_eV": 6.9, "direct_absorption_at_589_nm_per_μm": 0, "efficiency_of_an_ideal_solar_cell_0.5_μm_thick_by_direct_absorption_percent": 0.0}, "ground_state": {"method": "r²SCAN+U", "program": "dft", "energy_above_hull_meV_per_atom": 0, "magnetic_order": "antiferromagnetic"}, "notes_on_the_results": {"notes": ["Every transition is moved up by 1.79 eV, which makes the least direct gap 5.77 eV, as in HSE06. The band gap in HSE06 is 5.75 eV, and without phonons nothing is absorbed between the two.", "The transition across r²SCAN+U's least direct gap, at a point near k = (0, 0.15, 0), is forbidden or nearly so: its Kane energy 2|p|²/m is under 0.01 eV. No transition at that point up to 3.0 eV higher has a mean Kane energy of 1 eV.", "Direct absorption that is under 1 per μm, but can still matter in a thick piece, begins at the least direct gap of 5.77 eV.", "Some polarisation reaches 1 per μm at 5.78 eV, but from 6.33 to 6.83 eV none does, and only at 6.86 eV do they all. By axis, it is first reached at 6.20 eV along a, 6.84 eV along b and 5.78 eV along c. In between, the strongest absorption falls back to 0.00 per μm, at 6.50 eV.", "Up to 13 eV, the mean ε₂, smoothed, has peaks of 0.20 at 6.9 eV, 0.97 at 8.4 eV, 3.1 at 9.5 eV and 1.9 at 11.3 eV.", "A weaker band lies below the main absorption, and the onset at 1 per μm may be either's."]}, "run_times": {"this_property": ["HSE06 single point with band energies (32 atoms, 18 k-points, bands at 9 k-points, spin-polarised): 3.3 min on 16 vCPUs (AMD EPYC).", "r²SCAN+U single point with independent-particle optics, 2 runs (32 atoms, 80 k-points, spin-polarised): 2.2 min (1 k-point for the optics, 79 empty bands) and 31 min (126 empty bands) on 16 vCPUs (AMD EPYC).", "Together these used 9.8 vCPU-hours."]}}